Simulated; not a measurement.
{"material": "amorphous Al₀.₅Si₀.₅O₁.₂₇N₀.₃₂ on monolayer MoSe₂", "family": "amorphous insulators on monolayer channels", "design": {"channel": "MoSe2", "host": "Si", "guest": "Al", "share": 0.5, "nitrogen": 0.2}, "what": "one periodic stack of amorphous Al₀.₅Si₀.₅O₁.₂₇N₀.₃₂ and monolayer MoSe₂, with two interfaces", "formula": "Al28Mo12H8N18O75Se24Si28", "method": "A stack is periodic, with one perfect trigonal prismatic sheet of 12 formula units between the two faces of a film of the insulator. The film was melted and quenched alone by the learned potential PET-MAD, with every mass set to 25 u, and four hydrogens on each face, which extra anions balance (two H₂O in an oxide). Restraints kept it within 21 Å, the anions apart, and each hydrogen on an anion near its face. That potential, with D3's dispersion, laid the sheet on the film and set the stack's height. Then r²SCAN+rVV10 relaxed its atoms for up to about eight steps at Γ, and r²SCAN at one other k-point lined up the sheet and the film's middle by the potentials at their atoms. The insulator's edges are medians over 6 cells of the glass alone, which PET-MAD quenched and r²SCAN relaxed. They are from PBE0 with 1/ε∞ of exact exchange, in one snapshot of PET-MAD's zero-point and 300 K vibrations. The sheet is cut from the 2H crystal, as r²SCAN+rVV10 relaxes that. Its edges are the free sheet's in HSE06, each moved as spin–orbit coupling moves r²SCAN's. The code is our DFT code, but for the crystal, the spin–orbit shifts and the glass's ε∞, which are VASP's.", "check_against_measurements": {"summary": "This method failed its check, against 20 barriers for holes by photoemission on MoS₂ and WS₂ of one or more layers. A change of insulator was 1.31 eV off (root mean square), where 0.5 was allowed and predicting no change gives 1.28. The values were 1.0 eV off, and the worst, one each of TiO₂ and ZnO, 2.5 eV. Three changes of channel on silica were 0.95 eV off, against 0.57. Six conduction edges by internal photoemission were from 0.4 eV too low to 1.4 eV too high. These figures are from before hydrogen was tethered to the anions in the melt. The channel's gap, which the barrier for electrons subtracts, is unchecked, as are the density, the permittivity and the bonds.", "properties": {}}, "caveats": ["The barriers rest on the dipoles of the film's faces, which the potential and the assumed amount of hydrogen set, and the standard errors leave that out. The potential feels no long-range field, and nothing keeps a film unpolarised. So a stack's barriers are for the film's middle, between faces whose own can differ by 2 eV. An insulator that is grown on a sheet may meet it quite differently, and its screening of the sheet's gap isn't included.", "A stack has a gap if r²SCAN gives it over 0.3 eV at its one k-point. The others are averaged in, and the mean is unsound if they are the majority.", "By our own rule, a cell is partly crystallised if its cations' strongest Bragg peak is over half a perfect crystal's. Glassy ones have 0.15 to 0.4 of it, and some lie between.", "The hybrid's gaps of these glasses can miss those of real films by about 2 eV either way. Silica's is 9.9 eV against a measured 8.9 (Afanas'ev and Stesmans, 2000).", "The quick quench leaves defects in some films, such as molecules of water, or silicon with under four anions."], "this_stack": {"electron_barrier_ev": 1.767, "hole_barrier_ev": 3.327, "r2scan_gap_at_one_k_point_ev": 1.993}, "mean_of_all_stacks": {"electron_barrier_ev": 1.979, "hole_barrier_ev": 3.114, "percent_with_a_gap": 93.75}, "partly_crystallised": false, "strongest_bragg_peak_of_the_cations": 0.228, "closest_pair_across_without_hydrogen": {"atoms": "Se–O", "angstrom": 2.93}, "hydrogens_on_no_anion": 0, "oxygens_with_two_or_more_hydrogens": 0, "silicons_with_under_four_anions": 0, "quench_ps": 13.8, "structure_from_learned_potential": {"lattice_angstrom": [[11.46, 0.0, 0.0], [-5.73, 9.924, 0.0], [0.0, 0.0, 26.243]], "sites_fractional": [["Mo", 0.1771, 0.6575, 0.0554], ["Se", 0.8441, 0.3231, 0.9922], ["Se", 0.8441, 0.3232, 0.1188], ["Mo", 0.3436, 0.99, 0.0557], ["Se", 0.0103, 0.6564, 0.9922], ["Se", 0.0104, 0.6555, 0.1185], ["Mo", 0.1778, 0.1562, 0.0556], ["Se", 0.8437, 0.8224, 0.9931], ["Se", 0.8458, 0.8246, 0.1194], ["Mo", 0.3452, 0.4898, 0.0562], ["Se", 0.0105, 0.1558, 0.9925], ["Se", 0.0112, 0.157, 0.1186], ["Mo", 0.5108, 0.8233, 0.0564], ["Se", 0.1772, 0.4891, 0.9933], ["Se", 0.1768, 0.4909, 0.118], ["Mo", 0.512, 0.3245, 0.055], ["Se", 0.1771, 0.9893, 0.9923], ["Se", 0.1773, 0.9895, 0.1187], ["Mo", 0.6783, 0.6565, 0.0569], ["Se", 0.3445, 0.3238, 0.9923], ["Se", 0.3454, 0.3223, 0.118], ["Mo", 0.8442, 0.9897, 0.0559], ["Se", 0.5129, 0.6569, 0.9941], ["Se", 0.5103, 0.6563, 0.1199], ["Mo", 0.6782, 0.1565, 0.0555], ["Se", 0.3449, 0.8249, 0.9934], ["Se", 0.3431, 0.8234, 0.119], ["Mo", 0.8437, 0.4897, 0.0555], ["Se", 0.5113, 0.156, 0.9927], ["Se", 0.5114, 0.158, 0.1175], ["Mo", 0.0108, 0.8226, 0.0559], ["Se", 0.6781, 0.4918, 0.9925], ["Se", 0.6777, 0.4892, 0.1191], ["Mo", 0.0099, 0.3224, 0.0557], ["Se", 0.6769, 0.9886, 0.9928], ["Se", 0.678, 0.9907, 0.119], ["N", 0.9953, 0.7449, 0.8497], ["Al", 0.3345, 0.1558, 0.8276], ["O", 0.2499, 0.9898, 0.854], ["O", 0.4747, 0.6249, 0.3547], ["O", 0.8958, 0.4442, 0.514], ["O", 0.8095, 0.1143, 0.7266], ["Al", 0.0141, 0.0376, 0.6346], ["O", 0.153, 0.9772, 0.3126], ["O", 0.5934, 0.9774, 0.3059], ["O", 0.8634, 0.7863, 0.6664], ["O", 0.5162, 0.5753, 0.8037], ["Si", 0.8954, 0.7507, 0.6077], ["O", 0.6273, 0.787, 0.7345], ["O", 0.6045, 0.9543, 0.6708], ["O", 0.1797, 0.8531, 0.4545], ["Al", 0.7047, 0.468, 0.7386], ["O", 0.3906, 0.781, 0.7235], ["Al", 0.0176, 0.4895, 0.328], ["O", 0.3501, 0.2226, 0.2856], ["O", 0.0141, 0.1059, 0.5154], ["N", 0.4895, 0.2481, 0.8644], ["Al", 0.3624, 0.6698, 0.3895], ["Al", 0.0861, 0.2768, 0.3628], ["Si", 0.2506, 0.7537, 0.6938], ["O", 0.6488, 0.7537, 0.2713], ["O", 0.2794, 0.85, 0.5389], ["N", 0.0612, 0.2671, 0.6817], ["N", 0.0321, 0.3373, 0.5669], ["O", 0.9993, 0.6907, 0.6036], ["Si", 0.5781, 0.5788, 0.3871], ["Al", 0.043, 0.9183, 0.2549], ["O", 0.5033, 0.8413, 0.4907], ["Si", 0.0316, 0.4441, 0.5231], ["O", 0.0214, 0.1077, 0.3685], ["O", 0.5072, 0.6971, 0.6518], ["Al", 0.8081, 0.2574, 0.3978], ["O", 0.6529, 0.5849, 0.7201], ["Si", 0.9036, 0.5828, 0.8305], ["O", 0.9925, 0.8301, 0.3896], ["N", 0.1239, 0.6266, 0.7268], ["Al", 0.5345, 0.9743, 0.4471], ["O", 0.5198, 0.4831, 0.2636], ["N", 0.6823, 0.0803, 0.4068], ["O", 0.6004, 0.3517, 0.7805], ["Si", 0.3051, 0.0939, 0.3257], ["Al", 0.3206, 0.7206, 0.5129], ["O", 0.8535, 0.0211, 0.6406], ["O", 0.0101, 0.2612, 0.8536], ["Si", 0.5294, 0.8104, 0.6976], ["O", 0.2455, 0.2616, 0.8339], ["Si", 0.3483, 0.2545, 0.5185], ["Si", 0.1914, 0.4386, 0.2555], ["N", 0.3286, 0.6025, 0.4587], ["O", 0.5251, 0.0808, 0.2327], ["O", 0.2186, 0.3574, 0.2109], ["N", 0.9955, 0.9141, 0.5858], ["N", 0.0962, 0.5091, 0.2639], ["Si", 0.0556, 0.9906, 0.5293], ["O", 0.7281, 0.8917, 0.3578], ["Al", 0.3767, 0.7234, 0.8422], ["Si", 0.8117, 0.4767, 0.4704], ["Si", 0.6322, 0.9568, 0.3633], ["O", 0.4095, 0.2935, 0.462], ["Al", 0.0201, 0.9676, 0.3538], ["O", 0.2763, 0.5551, 0.8096], ["O", 0.9653, 0.4391, 0.6499], ["O", 0.7585, 0.1956, 0.6395], ["Si", 0.3591, 0.3022, 0.4055], ["Si", 0.3622, 0.6388, 0.616], ["O", 0.2435, 0.3328, 0.5147], ["O", 0.7604, 0.4867, 0.8575], ["O", 0.4335, 0.0333, 0.471], ["Al", 0.4954, 0.6179, 0.2861], ["Al", 0.247, 0.6691, 0.2837], ["Al", 0.5042, 0.685, 0.4876], ["O", 0.9597, 0.3591, 0.7602], ["O", 0.0263, 0.7784, 0.2262], ["O", 0.1486, 0.6033, 0.5375], ["O", 0.1037, 0.0724, 0.2278], ["N", 0.239, 0.3502, 0.408], ["O", 0.4107, 0.0428, 0.3234], ["O", 0.3222, 0.3734, 0.7377], ["Al", 0.1857, 0.2375, 0.7129], ["O", 0.3439, 0.8328, 0.2649], ["O", 0.3105, 0.1154, 0.7611], ["O", 0.1374, 0.1862, 0.6002], ["O", 0.4622, 0.3383, 0.5596], ["Al", 0.945, 0.86, 0.8172], ["O", 0.8706, 0.5556, 0.7675], ["Si", 0.158, 0.8452, 0.8296], ["Si", 0.2, 0.9898, 0.7285], ["O", 0.9074, 0.8794, 0.3003], ["Si", 0.7615, 0.0709, 0.6668], ["N", 0.2771, 0.725, 0.6317], ["Al", 0.9159, 0.3304, 0.8304], ["O", 0.0782, 0.4009, 0.4709], ["O", 0.9476, 0.5912, 0.328], ["O", 0.0047, 0.5138, 0.8356], ["Al", 0.1566, 0.7255, 0.5847], ["Si", 0.6409, 0.6769, 0.7695], ["O", 0.6452, 0.3281, 0.2947], ["Al", 0.6442, 0.4582, 0.5631], ["O", 0.0049, 0.0205, 0.8429], ["Al", 0.5205, 0.3622, 0.3078], ["N", 0.4985, 0.4112, 0.3719], ["O", 0.7741, 0.4095, 0.693], ["O", 0.9796, 0.8716, 0.4874], ["O", 0.5832, 0.6326, 0.445], ["Al", 0.0888, 0.3868, 0.6329], ["O", 0.2268, 0.6366, 0.3504], ["N", 0.7386, 0.2527, 0.8409], ["Al", 0.6864, 0.6758, 0.6581], ["O", 0.4127, 0.6628, 0.5554], ["O", 0.4822, 0.8487, 0.3921], ["O", 0.7812, 0.7597, 0.7986], ["N", 0.7259, 0.6561, 0.354], ["Si", 0.0168, 0.789, 0.4475], ["O", 0.2424, 0.8955, 0.6967], ["Si", 0.4651, 0.9775, 0.2805], ["Si", 0.0768, 0.1786, 0.8305], ["O", 0.0532, 0.1824, 0.7679], ["Si", 0.7496, 0.7927, 0.3191], ["Al", 0.2093, 0.2287, 0.2507], ["O", 0.1731, 0.323, 0.3002], ["N", 0.2369, 0.0745, 0.5192], ["Si", 0.2278, 0.4262, 0.4602], ["O", 0.6929, 0.4808, 0.5001], ["O", 0.1334, 0.0623, 0.6921], ["Al", 0.3477, 0.4471, 0.7957], ["Al", 0.8776, 0.6451, 0.3721], ["O", 0.3663, 0.6797, 0.9045], ["Al", 0.9531, 0.4942, 0.7164], ["O", 0.7607, 0.3591, 0.4282], ["Si", 0.0955, 0.2394, 0.5505], ["O", 0.2642, 0.4857, 0.6293], ["Al", 0.1507, 0.5923, 0.7911], ["Si", 0.9643, 0.2315, 0.732], ["N", 0.7213, 0.6284, 0.5962], ["O", 0.299, 0.1505, 0.381], ["Si", 0.6435, 0.33, 0.8374], ["O", 0.3427, 0.5865, 0.2625], ["O", 0.2379, 0.7591, 0.8219], ["O", 0.5282, 0.8571, 0.8245], ["O", 0.0943, 0.8864, 0.7739], ["N", 0.9143, 0.6243, 0.4398], ["Si", 0.2869, 0.9643, 0.4957], ["N", 0.9651, 0.336, 0.3638], ["Si", 0.797, 0.3507, 0.6374], ["O", 0.7172, 0.3754, 0.5951], ["H", 0.6363, 0.2659, 0.2683], ["H", 0.5938, 0.5178, 0.2396], ["H", 0.479, 0.0569, 0.2004], ["H", 0.9933, 0.6969, 0.246], ["H", 0.6842, 0.1511, 0.8365], ["H", 0.2972, 0.5927, 0.9158], ["H", 0.6029, 0.8765, 0.8464], ["H", 0.4822, 0.2099, 0.8998]]}, "structure_after_r2scan": {"lattice_angstrom": [[11.46, 0.0, 0.0], [-5.73, 9.924, 0.0], [0.0, 0.0, 26.243]], "sites_fractional": [["Mo", 0.1851, 0.656, 0.0547], ["Se", 0.8521, 0.3213, 0.9914], ["Se", 0.8516, 0.321, 0.1187], ["Mo", 0.3505, 0.9877, 0.0553], ["Se", 0.0179, 0.6546, 0.9914], ["Se", 0.0183, 0.6537, 0.1183], ["Mo", 0.185, 0.1545, 0.0554], ["Se", 0.8512, 0.8208, 0.9921], ["Se", 0.853, 0.8223, 0.1192], ["Mo", 0.3523, 0.4879, 0.0557], ["Se", 0.0183, 0.1541, 0.9919], ["Se", 0.0181, 0.1547, 0.1187], ["Mo", 0.518, 0.8215, 0.0556], ["Se", 0.1839, 0.4864, 0.9929], ["Se", 0.1847, 0.4898, 0.1179], ["Mo", 0.5188, 0.3226, 0.0546], ["Se", 0.1842, 0.9878, 0.9918], ["Se", 0.1845, 0.9873, 0.1187], ["Mo", 0.6858, 0.6551, 0.0561], ["Se", 0.3513, 0.3215, 0.9917], ["Se", 0.3532, 0.3208, 0.1183], ["Mo", 0.8518, 0.9878, 0.0553], ["Se", 0.5202, 0.655, 0.9929], ["Se", 0.518, 0.6547, 0.1194], ["Mo", 0.6864, 0.1546, 0.0549], ["Se", 0.3524, 0.8239, 0.9922], ["Se", 0.3508, 0.8214, 0.1189], ["Mo", 0.8518, 0.4875, 0.055], ["Se", 0.5184, 0.1541, 0.9922], ["Se", 0.5191, 0.1559, 0.117], ["Mo", 0.0181, 0.8207, 0.0553], ["Se", 0.6856, 0.4896, 0.9919], ["Se", 0.6854, 0.4875, 0.1189], ["Mo", 0.0174, 0.3204, 0.0554], ["Se", 0.6849, 0.9868, 0.9917], ["Se", 0.6853, 0.9883, 0.1187], ["N", 0.9952, 0.7463, 0.8494], ["Al", 0.3339, 0.1568, 0.8277], ["O", 0.25, 0.9902, 0.8534], ["O", 0.4727, 0.6244, 0.3543], ["O", 0.8954, 0.4463, 0.5145], ["O", 0.8098, 0.1177, 0.7273], ["Al", 0.009, 0.0318, 0.6347], ["O", 0.1514, 0.9774, 0.313], ["O", 0.5932, 0.9797, 0.3056], ["O", 0.8634, 0.793, 0.6654], ["O", 0.5147, 0.5752, 0.8032], ["Si", 0.8929, 0.7515, 0.6069], ["O", 0.6265, 0.7883, 0.7343], ["O", 0.6038, 0.9565, 0.6716], ["O", 0.1762, 0.8533, 0.4552], ["Al", 0.7025, 0.4691, 0.7392], ["O", 0.3893, 0.7817, 0.7237], ["Al", 0.0159, 0.4881, 0.3274], ["O", 0.3497, 0.2208, 0.2863], ["O", 0.012, 0.1086, 0.5153], ["N", 0.4875, 0.2495, 0.8652], ["Al", 0.3605, 0.6701, 0.3887], ["Al", 0.0832, 0.2754, 0.3627], ["Si", 0.2491, 0.755, 0.6942], ["O", 0.6469, 0.754, 0.271], ["O", 0.2775, 0.8514, 0.5389], ["N", 0.062, 0.2744, 0.6826], ["N", 0.0302, 0.3384, 0.5675], ["O", 0.9983, 0.6931, 0.6037], ["Si", 0.5761, 0.5789, 0.3869], ["Al", 0.0425, 0.9162, 0.255], ["O", 0.5006, 0.8422, 0.4901], ["Si", 0.0307, 0.4454, 0.5235], ["O", 0.021, 0.107, 0.3698], ["O", 0.5067, 0.6996, 0.6516], ["Al", 0.8055, 0.2582, 0.3969], ["O", 0.6534, 0.5878, 0.7199], ["Si", 0.9022, 0.5841, 0.8311], ["O", 0.9912, 0.8288, 0.3887], ["N", 0.122, 0.6284, 0.7269], ["Al", 0.5328, 0.9755, 0.4464], ["O", 0.5179, 0.4807, 0.264], ["N", 0.6806, 0.0811, 0.4065], ["O", 0.5979, 0.3546, 0.7815], ["Si", 0.3036, 0.0926, 0.3266], ["Al", 0.3194, 0.7233, 0.5122], ["O", 0.8528, 0.0243, 0.6411], ["O", 0.009, 0.2622, 0.853], ["Si", 0.5279, 0.8118, 0.6977], ["O", 0.245, 0.2635, 0.8331], ["Si", 0.3459, 0.2558, 0.5188], ["Si", 0.1906, 0.4368, 0.2556], ["N", 0.3262, 0.603, 0.4585], ["O", 0.5203, 0.0847, 0.2342], ["O", 0.2189, 0.3557, 0.2112], ["N", 0.9907, 0.9135, 0.584], ["N", 0.0952, 0.507, 0.2639], ["Si", 0.0527, 0.9924, 0.5282], ["O", 0.7271, 0.8928, 0.3574], ["Al", 0.3737, 0.7198, 0.8427], ["Si", 0.81, 0.4772, 0.4708], ["Si", 0.6311, 0.958, 0.3629], ["O", 0.4082, 0.2966, 0.4626], ["Al", 0.0176, 0.9669, 0.3535], ["O", 0.2741, 0.554, 0.8085], ["O", 0.9631, 0.4421, 0.6498], ["O", 0.7573, 0.1976, 0.6404], ["Si", 0.3577, 0.3026, 0.4058], ["Si", 0.3617, 0.6417, 0.6156], ["O", 0.2415, 0.3335, 0.5155], ["O", 0.7591, 0.4891, 0.8581], ["O", 0.4304, 0.0334, 0.4703], ["Al", 0.4946, 0.6168, 0.2856], ["Al", 0.2452, 0.668, 0.2828], ["Al", 0.5019, 0.6863, 0.4872], ["O", 0.9589, 0.3623, 0.7609], ["O", 0.0285, 0.7758, 0.228], ["O", 0.1482, 0.6046, 0.5378], ["O", 0.1039, 0.0704, 0.228], ["N", 0.2366, 0.3494, 0.4084], ["O", 0.4061, 0.0375, 0.325], ["O", 0.3227, 0.3739, 0.7368], ["Al", 0.1852, 0.2392, 0.7119], ["O", 0.3448, 0.832, 0.2646], ["O", 0.3083, 0.1165, 0.761], ["O", 0.1328, 0.184, 0.6011], ["O", 0.4594, 0.3387, 0.5603], ["Al", 0.9439, 0.8605, 0.8176], ["O", 0.8686, 0.557, 0.768], ["Si", 0.1577, 0.8452, 0.8298], ["Si", 0.1981, 0.9907, 0.7286], ["O", 0.9058, 0.8792, 0.3001], ["Si", 0.7608, 0.0733, 0.6678], ["N", 0.2762, 0.727, 0.6318], ["Al", 0.9144, 0.3322, 0.8314], ["O", 0.0764, 0.401, 0.4715], ["O", 0.9449, 0.5889, 0.3284], ["O", 0.003, 0.5152, 0.836], ["Al", 0.1554, 0.7272, 0.5848], ["Si", 0.6397, 0.6783, 0.7696], ["O", 0.6438, 0.3235, 0.2978], ["Al", 0.6417, 0.459, 0.5637], ["O", 0.0051, 0.0218, 0.8424], ["Al", 0.5202, 0.361, 0.3082], ["N", 0.4968, 0.411, 0.372], ["O", 0.7716, 0.41, 0.6937], ["O", 0.9771, 0.8766, 0.4853], ["O", 0.58, 0.6319, 0.4451], ["Al", 0.0885, 0.3914, 0.6333], ["O", 0.2248, 0.6363, 0.3498], ["N", 0.7368, 0.2552, 0.8413], ["Al", 0.6862, 0.6795, 0.6585], ["O", 0.4121, 0.6656, 0.5552], ["O", 0.4808, 0.8488, 0.3916], ["O", 0.7803, 0.7603, 0.7986], ["N", 0.7239, 0.6568, 0.3539], ["Si", 0.0137, 0.7901, 0.4471], ["O", 0.242, 0.8974, 0.6968], ["Si", 0.4631, 0.9776, 0.2807], ["Si", 0.0763, 0.1798, 0.8303], ["O", 0.0527, 0.1837, 0.7676], ["Si", 0.7478, 0.7933, 0.3186], ["Al", 0.2088, 0.2267, 0.2508], ["O", 0.1716, 0.3203, 0.3004], ["N", 0.2344, 0.076, 0.5189], ["Si", 0.2257, 0.4268, 0.46], ["O", 0.6909, 0.4798, 0.5009], ["O", 0.1304, 0.062, 0.6917], ["Al", 0.3463, 0.4467, 0.7951], ["Al", 0.8751, 0.6441, 0.372], ["O", 0.3613, 0.6704, 0.9042], ["Al", 0.951, 0.4969, 0.7166], ["O", 0.76, 0.36, 0.4284], ["Si", 0.0933, 0.2399, 0.5516], ["O", 0.2643, 0.4881, 0.6286], ["Al", 0.1484, 0.5915, 0.791], ["Si", 0.9646, 0.2356, 0.7326], ["N", 0.7198, 0.6287, 0.5971], ["O", 0.2982, 0.1501, 0.3819], ["Si", 0.6416, 0.3324, 0.8384], ["O", 0.3414, 0.5845, 0.2625], ["O", 0.2366, 0.7583, 0.8221], ["O", 0.526, 0.8527, 0.8252], ["O", 0.0928, 0.8868, 0.7736], ["N", 0.911, 0.6252, 0.4403], ["Si", 0.2848, 0.9656, 0.4957], ["N", 0.9627, 0.3348, 0.3632], ["Si", 0.7949, 0.3525, 0.6381], ["O", 0.7134, 0.3751, 0.5959], ["H", 0.6383, 0.2672, 0.2696], ["H", 0.5778, 0.5054, 0.235], ["H", 0.4778, 0.0634, 0.2012], ["H", 0.9895, 0.6922, 0.2468], ["H", 0.6815, 0.1531, 0.8385], ["H", 0.2891, 0.5838, 0.9148], ["H", 0.5978, 0.878, 0.8493], ["H", 0.4802, 0.2101, 0.9005]]}, "definitions": "The barrier for holes is the channel's valence edge less the insulator's, and that for electrons is the insulator's conduction edge less the channel's. By our own rule, the glass's valence edge passes over one filled level for every 20 anions, which in oxides usually puts it 0.2 to 0.7 eV under the highest, and with nitrogen can put it further. Its conduction edge passes over up to as many empty levels that are spread over fewer than ten atoms.", "run_times": ["r²SCAN and HSE06 on the channel in our DFT code, 2 runs (3 to 12 atoms): 10 to 58 s each on 16 vCPUs (AMD EPYC).", "melt, quench and vibrations of the glass with PET-MAD, 6 runs (124 atoms): 2,225 to 3,241 s each on 4 vCPUs (AMD EPYC).", "r²SCAN relaxation of the glass in our DFT code, 6 runs (124 atoms): 115 to 308 s each on 16 vCPUs (AMD EPYC, Intel Xeon).", "levels of the glass in our DFT code, once with HSE06 and twice with dielectric-dependent PBE0, 6 runs (124 atoms): 202 to 381 s each on 16 vCPUs (AMD EPYC, Intel Xeon).", "melt and quench of the film with PET-MAD, 16 runs (157 atoms): 2,456 to 3,215 s each on 4 vCPUs (AMD EPYC).", "relaxation of the sheet on the film with PET-MAD and D3, 16 runs (193 atoms): 375 to 791 s each on 4 vCPUs (AMD EPYC).", "r²SCAN+rVV10 relaxation of the stack in our DFT code, 16 runs (193 atoms): 83 to 189 s each on 16 vCPUs (AMD EPYC, Intel Xeon)."]}